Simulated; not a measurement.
{"formula": "K2PbNpCl8", "space_group": "P2/m", "property": "relaxed structure and formation energy", "method": {"name": "r²SCAN+rVV10", "program": "dft", "known_error": "On compounds of Pa to Cm in our tests, with or without rVV10, it missed over 50 measured formation enthalpies by 0.07 to 0.08 eV per atom and 147 volumes by 2.2% on average."}, "notes": ["A learned potential took the relaxation's first steps, and DFT finished it. No distortion of lower symmetry was looked for, except any that an order of spins or orbitals brings, so the crystal may be unstable against one.", "The values with spin–orbit coupling rest on a further run, with no atom moved and the spins started along c. All the others leave it out. With Pa to Cm we haven't tested the coupling's effect on the formation energy against measurement, and it can differ much between functionals and between programs.", "The hull is built from a list of measured and predicted phases of these elements, in the same method. Most of those were relaxed by a learned potential and then loosely by DFT, which in a few left the potential's cell as it was.", "In our tests the cohesive energies of Th to Cm missed by up to 1 eV per atom.", "Without spin–orbit coupling, which lowers free atoms of Tl, Pb, Bi and Po, the cohesive energy is too high.", "A label such as Cl1 counts that element's sites, in the structure's order.", "The formation energy is relative to bcc K, fcc Pb, α-Np and Cl₂ molecules.", "Our list of phases has no other structure of this formula, so none was compared.", "A partly filled 5f shell has several states in r²SCAN, and a calculation can end in one that is up to 0.1 eV per atom above the lowest, with another gap and another ranking of the magnetic orders.", "The moments on neptunium are the spins alone, without the orbital moment, which opposes the spin and is usually as large or larger. The real moments on neptunium, and their order, may be quite different, or they may vanish.", "Neptunium has no stable isotope, so this crystal is radioactive.", "r²SCAN+rVV10 can choose the wrong magnetic order, or give one to a crystal that really has none."], "caution": "Some of these results are doubtful; see the notes after them.", "structure": {"cell": {"a": 4.798, "b": 9.687, "c": 7.26, "beta": 91.55}, "sites": [["K", "2i", 0, 0.2475, 0], ["Pb", "1g", 0.5, 0, 0.5], ["Np", "1h", 0.5, 0.5, 0.5], ["Cl", "2m", -0.0043, 0, 0.262], ["Cl", "2n", 0.0062, 0.5, 0.2883], ["Cl", "4o", 0.49, 0.2781, 0.723]], "relaxed_in": "r²SCAN+rVV10", "before_relaxation": {"source": "a calculated one from the Alexandria database", "space_group": "P2/m", "cell": {"a": 6.843, "b": 8.864, "c": 7.132, "beta": 92.53}, "sites": [["K", "2i", 0, 0.247, 0], ["Pb", "1g", 0.5, 0, 0.5], ["Np", "1h", 0.5, 0.5, 0.5], ["Cl", "2m", 0.2403, 0, 0.1893], ["Cl", "2n", 0.2667, 0.5, 0.2026], ["Cl", "4o", 0.2944, 0.2802, 0.645]]}}, "values": {"formation_energy_eV_per_atom": -2.03, "energy_above_hull_meV_per_atom": 66, "cohesive_energy_eV_per_atom": 3.73, "band_gap_eV": 1.03, "gap_is_direct": false, "least_direct_gap_eV": 1.1, "density_g_per_cm3": 3.97, "volume_Å3_per_atom": 28.11, "magnetic_order": "ferromagnetic", "kind_of_order_is_decided_in_this_method": false, "net_moment_μB_per_formula_unit": 3.0, "formation_energy_with_spin_orbit_eV_per_atom": -1.998, "band_gap_with_spin_orbit_eV": 1.0, "dimensions_of_bonding": 3, "is_polar": false, "nearest_neighbours_Å": {"Np–Cl": 2.69, "Pb–Cl": 2.94, "K–Cl": 3.06}, "neighbours": {"K": "8 Cl at 3.06 to 3.22 Å [KCl₈ cube]", "Pb": "8 Cl (2 at 2.94, 2 at 2.98 and 4 at 3.14 Å) [PbCl₈ cube]", "Np": "8 Cl (4 at 2.69, 2 at 2.79 and 2 at 2.91 Å) [NpCl₈ cube]", "Cl1": "2 Pb at 2.94 and 2.98 Å and 2 K at 3.06 Å", "Cl2": "2 Np at 2.79 and 2.91 Å (115° apart) and 2 K at 3.22 Å", "Cl3": "1 Np at 2.69 Å, 2 K at 3.14 and 3.15 Å and 1 Pb at 3.14 Å"}, "lowest_mixture_of_other_formulas": [{"formula": "K2NpCl6", "space_group": "P2_1/c", "share_of_atoms": 0.75, "formation_energy_eV_per_atom": -2.307, "structure_is_from": "Alexandria"}, {"formula": "PbCl2", "space_group": "Pnma", "share_of_atoms": 0.25, "formation_energy_eV_per_atom": -1.464, "structure_is_from": "the Materials Project"}], "energy_above_that_mixture_meV_per_atom": 66}, "notes_on_the_results": {"notes": ["The crystal's relaxation moved far from the starting structure.", "Through its 8 Cl, Pb shares edges with 2 Pb and 2 Np. Through its 8 Cl, Np shares edges with 2 Pb and 2 Np. That count leaves out K.", "The magnetic order is undecided, since the lowest states are too close to rank with confidence.", "The band gap is indirect, from the zone-boundary point k = (0.5, 0.5, −0.5) to the zone-boundary point k = (0.5, 0, 0). Both edges of the gap belong to the majority spin. The least direct gap within one spin lies at the zone-boundary point k = (0.5, 0, −0.5). r²SCAN puts the filled 5f levels of neptunium too high and the empty ones too low, so the real gap may be much wider than r²SCAN's, as it was by 1.5 to 2 eV in our tests of three dioxides. Here k is in the reciprocal axes of the conventional cell.", "Spin–orbit coupling changes the gap by at most a third, and on average narrows the direct gaps by under a third of the least one, so the bands are taken not to be inverted by it."]}, "run_times": {"relaxation_and_ground_state": ["The learned potential PET-OMat, first guess at the structure, which DFT may not use (12 atoms): 11 s on 4 vCPUs (AMD EPYC).", "r²SCAN+rVV10 single point, 10 runs: from 40 s (12 atoms, 16 k-points, light settings) to 2.2 min (24 atoms, 8 k-points, spin-polarised, light settings) on 4 vCPUs (Intel Xeon), summing to 16 min.", "r²SCAN+rVV10 single point, 11 runs (spin-polarised, light settings): from 11 s (12 atoms, 54 k-points) to 49 s (24 atoms, 3×3×3 k-mesh) on 16 vCPUs, summing to 5.8 min.", "r²SCAN+rVV10 relaxation, 5 runs (spin-polarised): from 72 s (12 atoms, 120 k-points, 2 steps) to 3.8 min (24 atoms, 72 k-points, 2 steps) on 16 vCPUs, summing to 13 min.", "r²SCAN+rVV10 relaxation, unconverged (12 atoms, 24 k-points, spin-polarised, 30 steps): 9.7 min on 16 vCPUs (Intel Xeon).", "r²SCAN+rVV10 single point with band energies, 3 runs (12 atoms, spin-polarised): from 33 s (16 k-points, bands at 14 k-points) to 77 s (144 k-points, bands at 75 k-points) on 16 vCPUs (Intel Xeon), summing to 3.0 min.", "r²SCAN+rVV10+SOC single point with band energies, 2 runs (12 atoms, 16 k-points): 3.1 min (with a search for the band edges over many further k-points) and 3.8 min (bands at 14 k-points) on 16 vCPUs.", "Together these used 11 vCPU-hours."]}}